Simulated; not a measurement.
{"formula": "CeYP2", "space_group": "R-3m", "property": "plasma frequency and Fermi velocity", "method": {"name": "r²SCAN", "program": "The DFT code and BoltzTraP2 26.3.1", "known_error": "In our tests on 28 metals, its plasma frequencies missed the measured ones by 13% in the median and were mostly too high, most of all in the magnets Fe and FeSn, at 1.7 and 2.6 times the measured."}, "notes": ["BoltzTraP2 interpolated the bands from 213 irreducible k-points. The sums over the Fermi surface are at 300 K, without spin–orbit coupling. The plasma frequency is Drude's, unscreened. All electrons are taken to have one mean free path λ, which isn't calculated. Correlations that make electrons heavier are left out.", "These are the figures of the magnetic order that is given, and can change much with that order.", "Where Ce's 4f states lie at the Fermi level, their correlation can make the real velocity and plasma frequency far lower.", "The remaining notes are on the crystal's structure and ground state.", "r²SCAN leaves the 4f electron of trivalent Ce at the Fermi level, which can make an insulator a metal. A partly filled 4f shell has several states in r²SCAN, and a calculation can end in one that is up to 0.1 eV per atom above the lowest.", "r²SCAN can give a metal moments that are too large, or that the real one lacks, and can choose the wrong order."], "caution": "The crystal's structure or ground state is in some doubt; see the notes after the results.", "structure": {"cell": {"a": 4.1, "c": 20.07}, "sites": [["Ce", "3a", 0, 0, 0], ["Y", "3b", 0, 0, 0.5], ["P", "6c", 0, 0, 0.2475]], "relaxed_in": "r²SCAN", "starting_structure": "a calculated one from the Alexandria database"}, "values": {"plasma_frequency_eV": 1.88, "rms_fermi_velocity_1e5_m_per_s": 1.83, "resistivity_times_mean_free_path_1e-16_ohm_m2": 50.1, "lowest_plasma_frequency_eV": 1.86, "highest_plasma_frequency_eV": 1.88, "resistivity_times_mean_free_path_along_best_axis_1e-16_ohm_m2": 46.5, "resistivity_times_mean_free_path_along_worst_axis_1e-16_ohm_m2": 59.1, "spin_polarisation_of_current_percent": -52}, "ground_state": {"method": "r²SCAN", "program": "dft", "energy_above_hull_meV_per_atom": 1, "magnetic_order": "ferromagnetic", "kind_of_order_is_decided_in_this_method": false}, "notes_on_the_results": {"notes": ["The plasma frequency is 1.88 eV in the ab plane and 1.86 along c, with a root mean square of 1.88.", "The resistivity times λ is 46.5 × 10⁻¹⁶ Ω m² in the ab plane and 59.1 along c, with a harmonic mean of 50.1.", "The mean plasma frequency is 0.92 eV for the majority spin and 1.63 eV for the minority spin, which add in squares. In these sums the two spins have 0.92 and 0.06 states per eV and atom, with root-mean-square velocities of 0.93 and 6.46 × 10⁵ m/s. With one relaxation time, the current's spin polarisation is 52%, in favour of the minority spin.", "The remaining notes are on the crystal's structure and ground state.", "The magnetic order is undecided, since the lowest states are too close to rank with confidence."]}, "run_times": {"this_property": ["r²SCAN single point with band energies, 3 runs (4 atoms, 2,048 k-points, spin-polarised): from 14 s (bands at 213 k-points) to 16 s (bands at 98 k-points) on 16 vCPUs (Intel Xeon), summing to 45 s.", "BoltzTraP2, band interpolation and Boltzmann transport, 2 runs (4 atoms, 3 bands): 4 s (98 irreducible k-points) and 5 s (213 irreducible k-points) on 4 vCPUs (Intel Xeon).", "Together these used 13 vCPU-minutes."]}}